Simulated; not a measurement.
{"formula": "Be2B", "space_group": "Fm-3m", "property": "the elastic constants, and the bulk, shear and Young's moduli, in HSE06", "method": {"name": "small strains in HSE06, starting from the crystal as relaxed in HSE06", "program": "dft", "run_in": "HSE06", "as_run": ["The DFT code strained the relaxed crystal in HSE06. Its stresses are corrected for a coarse k-mesh by runs of r²SCAN. r²SCAN has next to no gap there, so that correction is rough."], "in_general": "The crystal is relaxed in HSE06, with D3 dispersion if its ground state is in HSE06+D3 or has layers, chains or molecules, and strained slightly along each independent direction, in its magnetic order. Each cell's atoms are relaxed on a coarse k-mesh, and r²SCAN's change of stress on a fine one corrects for that, except in magnetic, correlated or nearly gapless insulators. The moduli are Hill's means at 0 K. The DFT code relaxes the crystal and each strained cell's atoms, and gives the stresses. Our own scripts combine them and fit the constants."}, "caution": "Some of these results are doubtful; see the notes after them.", "values": {"bulk_modulus_in_HSE06_in_GPa": 151, "shear_modulus_in_HSE06_in_GPa": 109, "Young's_modulus_in_HSE06_in_GPa": 264}, "structure": {"cell": {"a": 4.56}, "sites": [["Be", "8c", 0.25, 0.25, 0.25], ["B", "4a", 0, 0, 0]], "relaxed_in": "HSE06", "starting_structure": "a measured one from the Crystallography Open Database"}, "notes_on_the_results": {"notes": ["The DFT code strained the relaxed crystal in HSE06. Its stresses are corrected for a coarse k-mesh by runs of r²SCAN. r²SCAN has next to no gap there, so that correction is rough.", "Elastic constants in GPa (atoms relaxed under strains of about 2%): C₁₁ = 257, C₁₂ = 98.3, C₄₄ = 135.", "A polycrystal, by Hill's mean: bulk modulus 151 GPa, shear modulus 109 GPa, Young's modulus 264 GPa, Poisson's ratio 0.21.", "With 1,331 k-points on the coarse mesh in place of 1,000, the bulk and shear moduli are 151 and 106 GPa, and single strains' stiffnesses move by up to 6%.", "Held at the hybrid's lattice and not its own, and with its atoms relaxed, r²SCAN gives a bulk modulus of 152 GPa and a shear modulus of 121 GPa."], "on_the_method": {"caveats": ["With 1,331 k-points on the coarse mesh in place of 1,000, the bulk and shear moduli are 151 and 106 GPa, and single strains' stiffnesses move by up to 6%."]}}, "run_times": {"this_calculation": ["r²SCAN relaxation in a fixed cell for the elastic constants (3 atoms, 23×23×23 k-mesh, 1 step): 3 s on 4 vCPUs (AMD EPYC).", "r²SCAN relaxation in a fixed cell for the elastic constants, 2 runs (3 atoms, 23×23×23 k-mesh, 3 steps): 10 to 15 s each on 16 vCPUs (Intel Xeon).", "HSE06 relaxation in a fixed cell for the elastic constants, 2 runs (3 atoms, 10×10×10 k-mesh): 58 s (3 steps) and 2.3 min (4 steps) on 16 vCPUs (AMD EPYC).", "r²SCAN single point for the elastic constants, 6 runs (3 atoms): from 1 s (10×10×10 k-mesh) to 6 s (23×23×23 k-mesh) on 4 vCPUs, summing to 17 s.", "HSE06 single point for the elastic constants, 2 runs (3 atoms, 11×11×11 k-mesh): 18 to 60 s each on 16 vCPUs.", "Together these used 81 vCPU-minutes."]}}